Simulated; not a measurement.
{"material": "amorphous Be₀.₈Al₀.₂O₁.₁ on 4H-SiC", "family": "amorphous insulators on GaN and silicon carbide", "design": {"channel": "4H-SiC", "host": "Be", "guest": "Al", "share": 0.2, "nitrogen": 0}, "what": "one cell of amorphous Be₀.₈Al₀.₂O₁.₁", "formula": "Al14Be56O77", "method": "Quenched from the melt with the learned potential PET-MAD, which also gave the vibrations, and relaxed with its cell in r²SCAN (our DFT code). The gap with vibrations is from one snapshot, so its difference from the gap at rest is noisy. A gap is at Γ. It passes over one filled level for every 20 anions, and up to as many empty ones that are spread over fewer than ten atoms. The optical permittivity is from r²SCAN in VASP.", "check_against_measurements": {"summary": "Barriers for holes were compared with 18 photoemission values from three groups, mostly of simple oxides on GaN. A change of insulator within one group's values was 0.63 eV off, against 1.03 eV for predicting no change, but among the metal oxides alone it was hardly better than predicting no change. Barriers for electrons failed the same check (1.6 eV off, no better than no change), and oxynitrides, the interface's own dipole and the other properties are unchecked.", "properties": {"barrier for holes": {"bar": "missed, with an error in a change of 0.63 eV, where 0.5 was allowed and predicting no change gives 1.03", "least_change_taken_as_resolved": "0.65 eV"}}, "failed": {"barrier for electrons": "an error in a change of 1.63 eV, against a bar of 0.50 and 1.60 for predicting no change"}}, "known_limit": "Against 12 measured cases on GaN and SiC, ten of this method's conduction edges were within about 0.8 eV, as often high as low. MgO's was about 3 eV too low, and that of an oxide of Al and Ti 1.5 eV too high. So a change in the barrier for electrons between insulators was no better than predicting none.", "caveats": ["By our own rule, a cell is partly crystallised if its cations' strongest Bragg peak is over half a perfect crystal's. Glassy ones have 0.15 to 0.4 of it, and some lie between.", "The hybrid's gaps of these glasses can miss those of real films by about 2 eV either way. Silica's is 9.9 eV against a measured 8.9 (Afanas'ev and Stesmans, 2000), and MgO's barriers on GaN are 2.3 eV for holes and 0.1 for electrons, against a measured 1.2 and 2.8 (Supardan and colleagues, 2019)."], "quench_ps": 15.0, "partly_crystallised": false, "density_g_cm3": 2.443, "optical_permittivity_zz": 2.61, "gap_ev": {"r2scan": 5.051, "hse06": 6.194, "dielectric_dependent_pbe0": 8.259, "dielectric_dependent_pbe0_with_vibrations": 7.818}, "cations": {"Al": {"anions_around": 4.214, "median_bond_angstrom": 1.777}, "Be": {"anions_around": 3.357, "median_bond_angstrom": 1.58}}, "largest_force_left_ev_angstrom": 0.042, "structure_from_learned_potential": {"lattice_angstrom": [[11.295, 0.0, 0.0], [0.0, 11.295, 0.0], [0.0, 0.0, 11.295]], "sites_fractional": [["O", 0.4791, 0.8969, 0.5224], ["O", 0.3308, 0.1359, 0.6639], ["Be", 0.534, 0.7921, 0.0222], ["O", 0.7834, 0.0577, 0.234], ["Be", 0.5764, 0.9835, 0.5574], ["O", 0.2843, 0.3157, 0.8734], ["O", 0.0174, 0.5639, 0.5697], ["O", 0.4572, 0.5017, 0.44], ["Be", 0.1206, 0.4023, 0.2535], ["O", 0.8736, 0.4139, 0.6661], ["Be", 0.6111, 0.8821, 0.8037], ["Be", 0.5056, 0.7588, 0.4864], ["O", 0.8432, 0.9963, 0.0143], ["Be", 0.9193, 0.445, 0.3616], ["O", 0.9291, 0.013, 0.7121], ["Be", 0.7843, 0.5562, 0.3047], ["Be", 0.1874, 0.9872, 0.9483], ["O", 0.7083, 0.9877, 0.6074], ["O", 0.2366, 0.5134, 0.5261], ["O", 0.3361, 0.5213, 0.7481], ["Al", 0.23, 0.4576, 0.8427], ["Be", 0.3177, 0.4962, 0.4173], ["Al", 0.5197, 0.405, 0.5474], ["Be", 0.3806, 0.1887, 0.1401], ["O", 0.8588, 0.4619, 0.234], ["Be", 0.511, 0.8399, 0.2672], ["O", 0.0843, 0.4395, 0.7937], ["Be", 0.4444, 0.8164, 0.6539], ["O", 0.0401, 0.3108, 0.1853], ["O", 0.4263, 0.2705, 0.4707], ["O", 0.4399, 0.5104, 0.1306], ["Be", 0.7925, 0.3081, 0.7071], ["Be", 0.665, 0.0242, 0.2925], ["O", 0.0652, 0.1631, 0.3751], ["Be", 0.1025, 0.4695, 0.5085], ["Be", 0.1283, 0.5938, 0.3034], ["O", 0.8291, 0.7911, 0.4327], ["Be", 0.3419, 0.275, 0.3606], ["Be", 0.9453, 0.8433, 0.4778], ["Al", 0.9976, 0.1152, 0.8079], ["O", 0.1733, 0.8285, 0.8877], ["O", 0.1107, 0.2003, 0.7451], ["O", 0.7004, 0.3038, 0.8127], ["Be", 0.1273, 0.8189, 0.3776], ["O", 0.8317, 0.5459, 0.4349], ["Be", 0.0122, 0.2657, 0.4531], ["O", 0.1842, 0.7024, 0.7093], ["Be", 0.8026, 0.2841, 0.9002], ["Be", 0.663, 0.5846, 0.1781], ["O", 0.4956, 0.3128, 0.6765], ["Be", 0.7994, 0.9633, 0.7075], ["Be", 0.8344, 0.6222, 0.7595], ["Be", 0.775, 0.6735, 0.4904], ["Be", 0.0263, 0.9331, 0.6595], ["Be", 0.014, 0.5282, 0.8755], ["O", 0.3549, 0.1756, 0.2711], ["O", 0.5724, 0.1114, 0.3395], ["O", 0.0685, 0.7247, 0.0802], ["O", 0.5567, 0.517, 0.6642], ["O", 0.1566, 0.9609, 0.6766], ["O", 0.0649, 0.4752, 0.3617], ["O", 0.4656, 0.83, 0.1299], ["O", 0.5195, 0.9635, 0.88], ["O", 0.6347, 0.5235, 0.3014], ["Be", 0.2473, 0.0422, 0.6052], ["O", 0.8899, 0.318, 0.4161], ["O", 0.4017, 0.3014, 0.0755], ["Be", 0.4136, 0.3199, 0.9358], ["Be", 0.6345, 0.3874, 0.3087], ["O", 0.4818, 0.4431, 0.9025], ["Al", 0.6394, 0.6501, 0.6671], ["Al", 0.0166, 0.3351, 0.7009], ["Be", 0.2207, 0.8589, 0.7462], ["Be", 0.9731, 0.0386, 0.0383], ["Be", 0.5536, 0.2038, 0.4413], ["O", 0.2487, 0.0331, 0.4692], ["O", 0.6419, 0.8892, 0.2868], ["O", 0.5553, 0.1237, 0.5642], ["O", 0.7578, 0.6709, 0.2249], ["Al", 0.3071, 0.5027, 0.2025], ["O", 0.2786, 0.6032, 0.3209], ["O", 0.9072, 0.8597, 0.2136], ["Al", 0.2591, 0.1821, 0.7949], ["O", 0.0684, 0.7165, 0.3092], ["O", 0.1566, 0.5167, 0.1638], ["O", 0.0015, 0.074, 0.1661], ["Al", 0.2955, 0.6117, 0.629], ["Al", 0.6631, 0.6598, 0.9507], ["O", 0.7154, 0.6229, 0.8158], ["Be", 0.1512, 0.8143, 0.0253], ["Be", 0.7686, 0.8997, 0.9499], ["O", 0.4917, 0.212, 0.8806], ["O", 0.8119, 0.3047, 0.038], ["O", 0.6404, 0.3293, 0.4402], ["O", 0.9828, 0.4997, 0.0074], ["O", 0.6091, 0.3285, 0.1874], ["O", 0.4759, 0.7253, 0.3488], ["O", 0.0592, 0.0466, 0.9348], ["O", 0.5714, 0.7879, 0.7136], ["Be", 0.4371, 0.2026, 0.6058], ["Be", 0.446, 0.0809, 0.3043], ["O", 0.2889, 0.0511, 0.8807], ["O", 0.6785, 0.8076, 0.005], ["Be", 0.1188, 0.0429, 0.4188], ["O", 0.9618, 0.6379, 0.8033], ["O", 0.4026, 0.7059, 0.5759], ["Be", 0.3384, 0.7158, 0.3632], ["Al", 0.0301, 0.6791, 0.6663], ["O", 0.4227, 0.0699, 0.0857], ["O", 0.6257, 0.6748, 0.4984], ["Be", 0.551, 0.5976, 0.393], ["Be", 0.0069, 0.7648, 0.1966], ["Be", 0.7602, 0.0635, 0.0988], ["Be", 0.4682, 0.481, 0.7686], ["Be", 0.0933, 0.5842, 0.0525], ["O", 0.7448, 0.9103, 0.818], ["Be", 0.4948, 0.3813, 0.1317], ["O", 0.7706, 0.2241, 0.5984], ["Al", 0.5279, 0.0944, 0.9707], ["Al", 0.7774, 0.8085, 0.2858], ["O", 0.2785, 0.3877, 0.3118], ["Be", 0.3331, 0.9304, 0.4252], ["Al", 0.3583, 0.9396, 0.1419], ["Be", 0.5014, 0.5451, 0.0033], ["Be", 0.6888, 0.1217, 0.6015], ["Be", 0.5673, 0.288, 0.7948], ["Be", 0.9072, 0.9949, 0.224], ["O", 0.9839, 0.8147, 0.6081], ["O", 0.6563, 0.1357, 0.0499], ["O", 0.0438, 0.924, 0.4168], ["O", 0.9075, 0.2452, 0.8154], ["O", 0.2186, 0.9231, 0.0783], ["O", 0.2594, 0.816, 0.4016], ["Be", 0.7764, 0.2973, 0.4834], ["O", 0.6488, 0.546, 0.0525], ["O", 0.5048, 0.6782, 0.9535], ["Al", 0.923, 0.3958, 0.1096], ["O", 0.1817, 0.5849, 0.9302], ["Be", 0.1824, 0.6971, 0.8525], ["Be", 0.0348, 0.1836, 0.2403], ["O", 0.4024, 0.9511, 0.2969], ["O", 0.8026, 0.64, 0.6268], ["Be", 0.6908, 0.265, 0.0967], ["Be", 0.8819, 0.5229, 0.572], ["O", 0.3558, 0.8753, 0.7393], ["O", 0.0743, 0.3342, 0.5535], ["Be", 0.389, 0.9684, 0.8283]]}, "structure_after_r2scan": {"lattice_angstrom": [[11.139, 0.057, -0.023], [0.057, 11.387, -0.009], [-0.023, -0.009, 11.33]], "sites_fractional": [["O", 0.4755, 0.898, 0.5209], ["O", 0.3331, 0.1342, 0.6649], ["Be", 0.5322, 0.7877, 0.0247], ["O", 0.7835, 0.0601, 0.2359], ["Be", 0.5725, 0.9849, 0.5581], ["O", 0.2836, 0.3157, 0.8733], ["O", 0.018, 0.562, 0.5708], ["O", 0.4595, 0.5025, 0.4402], ["Be", 0.1213, 0.4033, 0.2532], ["O", 0.8718, 0.41, 0.6611], ["Be", 0.6129, 0.8813, 0.8041], ["Be", 0.5048, 0.7592, 0.4877], ["O", 0.841, 0.9954, 0.0173], ["Be", 0.9197, 0.4436, 0.3614], ["O", 0.9286, 0.014, 0.7122], ["Be", 0.7849, 0.5575, 0.3062], ["Be", 0.1876, 0.0011, 0.9561], ["O", 0.7055, 0.9856, 0.6111], ["O", 0.239, 0.514, 0.5239], ["O", 0.3359, 0.5192, 0.7464], ["Al", 0.2304, 0.457, 0.8419], ["Be", 0.3199, 0.4974, 0.4153], ["Al", 0.5208, 0.4056, 0.5478], ["Be", 0.38, 0.1873, 0.14], ["O", 0.8584, 0.4621, 0.2343], ["Be", 0.5104, 0.8406, 0.2677], ["O", 0.0827, 0.4376, 0.7936], ["Be", 0.4433, 0.8142, 0.6579], ["O", 0.0414, 0.3113, 0.1856], ["O", 0.4242, 0.2717, 0.4691], ["O", 0.4392, 0.5076, 0.1276], ["Be", 0.7945, 0.3038, 0.7069], ["Be", 0.6639, 0.0252, 0.2932], ["O", 0.0679, 0.1631, 0.3746], ["Be", 0.1042, 0.4695, 0.5081], ["Be", 0.1263, 0.5944, 0.3039], ["O", 0.829, 0.7898, 0.432], ["Be", 0.3394, 0.2754, 0.3586], ["Be", 0.9441, 0.8449, 0.4779], ["Al", 0.9981, 0.1167, 0.8057], ["O", 0.1698, 0.8225, 0.8843], ["O", 0.1116, 0.2002, 0.7427], ["O", 0.6993, 0.3034, 0.8112], ["Be", 0.1262, 0.8198, 0.3783], ["O", 0.8313, 0.5452, 0.4361], ["Be", 0.0158, 0.2659, 0.4524], ["O", 0.1841, 0.6997, 0.707], ["Be", 0.8024, 0.2855, 0.8996], ["Be", 0.6664, 0.5827, 0.1768], ["O", 0.4932, 0.314, 0.6753], ["Be", 0.7998, 0.9606, 0.7095], ["Be", 0.8348, 0.6278, 0.7609], ["Be", 0.7757, 0.674, 0.4909], ["Be", 0.0261, 0.9329, 0.6599], ["Be", 0.0144, 0.5281, 0.8754], ["O", 0.3496, 0.1753, 0.2699], ["O", 0.5693, 0.1118, 0.3398], ["O", 0.0701, 0.7263, 0.0802], ["O", 0.5588, 0.5156, 0.664], ["O", 0.1571, 0.9606, 0.6779], ["O", 0.065, 0.4758, 0.3618], ["O", 0.4624, 0.8279, 0.1309], ["O", 0.5223, 0.9669, 0.8779], ["O", 0.6349, 0.5244, 0.3006], ["Be", 0.2489, 0.0404, 0.6075], ["O", 0.8913, 0.3174, 0.415], ["O", 0.4044, 0.2979, 0.0747], ["Be", 0.4142, 0.3189, 0.9354], ["Be", 0.636, 0.389, 0.3101], ["O", 0.4826, 0.4408, 0.9016], ["Al", 0.6386, 0.6495, 0.667], ["Al", 0.0182, 0.3348, 0.6983], ["Be", 0.2195, 0.8596, 0.7511], ["Be", 0.971, 0.0413, 0.0391], ["Be", 0.5533, 0.2052, 0.4406], ["O", 0.2509, 0.0312, 0.472], ["O", 0.6421, 0.891, 0.2857], ["O", 0.5551, 0.1248, 0.5626], ["O", 0.7591, 0.6708, 0.2256], ["Al", 0.3066, 0.5047, 0.2012], ["O", 0.2794, 0.604, 0.3196], ["O", 0.9076, 0.8615, 0.2137], ["Al", 0.2615, 0.1835, 0.7946], ["O", 0.067, 0.7175, 0.3104], ["O", 0.1538, 0.5186, 0.164], ["O", 0.0026, 0.0753, 0.1664], ["Al", 0.2966, 0.6106, 0.6284], ["Al", 0.6638, 0.6587, 0.9513], ["O", 0.7149, 0.6228, 0.8162], ["Be", 0.1497, 0.8158, 0.0199], ["Be", 0.7684, 0.898, 0.9524], ["O", 0.4901, 0.2106, 0.8779], ["O", 0.8125, 0.3049, 0.0373], ["O", 0.6416, 0.3301, 0.4413], ["O", 0.98, 0.5014, 0.0071], ["O", 0.6109, 0.3297, 0.1894], ["O", 0.4766, 0.7264, 0.3494], ["O", 0.0576, 0.0528, 0.9362], ["O", 0.5726, 0.7878, 0.7143], ["Be", 0.4354, 0.2043, 0.6042], ["Be", 0.4408, 0.0806, 0.3071], ["O", 0.2887, 0.0535, 0.8812], ["O", 0.6774, 0.8056, 0.005], ["Be", 0.1203, 0.0428, 0.4195], ["O", 0.9641, 0.639, 0.8027], ["O", 0.4036, 0.7063, 0.5785], ["Be", 0.3379, 0.7163, 0.3608], ["Al", 0.029, 0.6791, 0.6638], ["O", 0.4216, 0.0687, 0.0853], ["O", 0.626, 0.6752, 0.4995], ["Be", 0.5521, 0.5983, 0.3933], ["Be", 0.0077, 0.7662, 0.1963], ["Be", 0.7585, 0.0645, 0.1014], ["Be", 0.4695, 0.4782, 0.7674], ["Be", 0.0918, 0.5857, 0.052], ["O", 0.749, 0.9053, 0.8197], ["Be", 0.4943, 0.3796, 0.132], ["O", 0.7741, 0.2191, 0.5977], ["Al", 0.5268, 0.0953, 0.9701], ["Al", 0.778, 0.8079, 0.285], ["O", 0.2797, 0.3896, 0.3087], ["Be", 0.3371, 0.9277, 0.4298], ["Al", 0.3567, 0.9404, 0.142], ["Be", 0.5021, 0.5423, 0.0017], ["Be", 0.6898, 0.1193, 0.601], ["Be", 0.5655, 0.2863, 0.793], ["Be", 0.9089, 0.9958, 0.2256], ["O", 0.9827, 0.8156, 0.608], ["O", 0.6548, 0.1382, 0.0513], ["O", 0.0422, 0.926, 0.4165], ["O", 0.907, 0.2459, 0.8133], ["O", 0.2162, 0.9252, 0.0746], ["O", 0.2596, 0.8157, 0.4029], ["Be", 0.7787, 0.2964, 0.4856], ["O", 0.6518, 0.545, 0.0516], ["O", 0.5032, 0.6756, 0.9546], ["Al", 0.9226, 0.3973, 0.1091], ["O", 0.1798, 0.5829, 0.9287], ["Be", 0.1791, 0.6933, 0.8493], ["Be", 0.0367, 0.1846, 0.2401], ["O", 0.4007, 0.9515, 0.2966], ["O", 0.8042, 0.6407, 0.6277], ["Be", 0.6913, 0.2651, 0.0979], ["Be", 0.8818, 0.5209, 0.5729], ["O", 0.356, 0.8752, 0.7431], ["O", 0.0785, 0.3346, 0.5521], ["Be", 0.3897, 0.9699, 0.829]]}, "run_times": ["r²SCAN and HSE06 on the channel's crystal in our DFT code (8 atoms): 8 s on 16 vCPUs (Intel Xeon).", "melt, quench and vibrations of the glass with PET-MAD, 6 runs (147 atoms): 2,526 to 6,368 s each on 4 vCPUs (AMD EPYC).", "r²SCAN relaxation of the glass in our DFT code, 6 runs (147 atoms): 114 to 233 s each on 16 vCPUs (AMD EPYC).", "levels of the glass in our DFT code, once with HSE06 and twice with dielectric-dependent PBE0, 6 runs (147 atoms): 139 to 283 s each on 16 vCPUs (AMD EPYC, Intel Xeon).", "melt and quench of the insulator on the channel with PET-MAD, 10 runs (306 atoms): 818 to 2,389 s each on 16 vCPUs (AMD EPYC, Intel Xeon).", "r²SCAN relaxation of the stack in our DFT code, 10 runs (402 atoms): 170 to 422 s each on 16 vCPUs (AMD EPYC, Intel Xeon)."]}